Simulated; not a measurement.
{"formula": "Ga2Te5", "space_group": "Cc", "property": "Seebeck coefficient against doping and temperature", "of": {"carriers": "electrons"}, "method": {"name": "Boltzmann equation at a constant relaxation time, on r²SCAN's bands with spin–orbit coupling and without rVV10", "program": "The DFT code and BoltzTraP2 26.3.1", "known_error": "In our tests on 18 doped crystals with gaps under 1 eV in r²SCAN, it missed 76 measured coefficients by 24 μV/K in the median, and nine in ten by under 100. Our checks add no k-points between the lines that a note describes, so a value can occasionally be off by several times what they show, above all where many bands cross near an edge, as in a supercell."}, "notes": ["Each mass is that of one parabolic band with as many electrons and the same conductivity or Seebeck coefficient. Those are of the electrons alone, and count the undoped crystal's own among them.", "The values without an axis are for grains of all orientations side by side. In so low a symmetry the axes are the conductivity's principal ones, which are found anew at each doping and temperature.", "While one sign of carrier conducts, the coefficient depends on how the relaxation time changes with energy, and not on its length. The second set of values has scattering in proportion to the density of states, which in doped crystals missed measurements by more, nearly always falling short, and sometimes had the wrong sign.", "The highest power factor is sought among the dopings of 10¹⁷ to 10²¹ per cm³ that give the coefficient the carriers' own sign, and leave the Fermi level within 0.5 eV of the gap.", "Doping only moves the Fermi level in the static crystal's bands, which is crude at 10²¹ per cm³. Phonon drag and polarons are left out, and whether the crystal can be so doped or so heated isn't calculated.", "The remaining notes are on the crystal's structure and ground state.", "Without spin–orbit coupling, a narrow gap in r²SCAN+rVV10 of a compound of Sb, Te, Hg or Tl can be too wide as well as too narrow."], "caution": "Some of these results are doubtful; see the notes after them.", "values": {"net_doping_per_cm3": [1e+18, 1e+19, 1e+20, 1e+21], "seebeck_coefficient_microvolt_per_K": {"300 K": [-544, -349, -164, -17], "600 K": [-615, -418, -222, -44], "900 K": [-329, -444, -257, -76]}, "seebeck_coefficient_with_scattering_by_density_of_states_microvolt_per_K": {"300 K": [-450, -260, -121, 8], "600 K": [-571, -376, -192, -10], "900 K": [-392, -414, -226, -32]}, "seebeck_coefficient_by_axis_microvolt_per_K": {"best conducting": {"300 K": [-548, -353, -168, -18], "600 K": [-619, -422, -225, -40], "900 K": [-394, -446, -256, -64]}, "second": {"300 K": [-548, -350, -151, -18], "600 K": [-604, -407, -210, -73], "900 K": [null, -440, -266, -130]}, "third": {"300 K": [-500, -308, -148, -8], "600 K": [-596, -401, -209, -44], "900 K": [-104, -427, -254, -100]}}, "conductivity_over_relaxation_time_1e18_per_ohm_m_s": {"300 K": [0.061, 0.61, 5.8, 36], "600 K": [0.052, 0.52, 5.0, 33], "900 K": [0.093, 0.45, 4.3, 30]}, "conductivity_over_relaxation_time_by_axis_1e18_per_ohm_m_s": {"best conducting": {"300 K": [0.14, 1.4, 14, 91], "600 K": [0.12, 1.2, 12, 82], "900 K": [0.21, 1.1, 10, 71]}, "second": {"300 K": [0.027, 0.27, 2.7, 12], "600 K": [0.022, 0.22, 2.0, 12], "900 K": [0.047, 0.18, 1.7, 13]}, "third": {"300 K": [0.014, 0.13, 1.0, 5.2], "600 K": [0.0094, 0.093, 0.86, 4.9], "900 K": [0.02, 0.077, 0.71, 4.8]}}, "undoped_seebeck_coefficient_microvolt_per_K": {"600 K": -170, "900 K": -117}, "undoped_seebeck_coefficient_with_scattering_by_density_of_states_microvolt_per_K": {"600 K": -231, "900 K": -243}, "undoped_seebeck_coefficient_by_axis_microvolt_per_K": {"best conducting": {"600 K": -308, "900 K": -218}, "second": {"600 K": null, "900 K": null}, "third": {"600 K": 227, "900 K": 154}}, "undoped_conductivity_over_relaxation_time_1e18_per_ohm_m_s": {"600 K": 0.0026, "900 K": 0.077}, "undoped_conductivity_over_relaxation_time_by_axis_1e18_per_ohm_m_s": {"best conducting": {"600 K": 0.0056, "900 K": 0.17}, "second": {"600 K": 0.0015, "900 K": 0.045}, "third": {"600 K": 0.00073, "900 K": 0.02}}, "undoped_carriers_of_each_sign_per_cm3": {"600 K": 3.1e+16, "900 K": 1.1e+18}, "fermi_level_above_the_conduction_band_bottom_eV": {"300 K": [-0.09, -0.03, 0.05, 0.25], "600 K": [-0.24, -0.12, 0.01, 0.24], "900 K": [-0.38, -0.24, -0.05, 0.22]}, "conductivity_mass_in_electron_masses": {"300 K": [0.46, 0.47, 0.49, 0.78], "600 K": [0.54, 0.54, 0.56, 0.85], "900 K": [0.64, 0.64, 0.66, 0.95]}, "seebeck_mass_in_electron_masses": {"300 K": [1.5, 1.5, 1.5, 0.58], "600 K": [1.3, 1.3, 1.2, 0.74], "900 K": [1.1, 1.1, 1.1, 0.87]}, "highest_power_factor_over_relaxation_time_1e10_W_per_m_K2_s": {"300 K": 16, "600 K": 26, "900 K": 33}, "doping_at_that_power_factor_per_cm3": {"300 K": 1e+20, "600 K": 2e+20, "900 K": 2e+20}, "seebeck_coefficient_at_that_power_factor_microvolt_per_K": {"300 K": -161, "600 K": -180, "900 K": -183}, "gap_of_these_bands_eV": 0.85}, "structure": {"cell": {"a": 4.163, "b": 16.073, "c": 13.542, "beta": 90.15}, "sites": [["Ga", "4a", 0, 0.0042, 0], ["Ga", "4a", 0.0011, 0.3869, 0.6572], ["Te", "4a", 0.0011, 0.3083, 0.0809], ["Te", "4a", 0.001, 0.2391, 0.731], ["Te", "4a", 0.0014, 0.0139, 0.1981], ["Te", "4a", 0.4987, 0.3558, 0.9294], ["Te", "4a", 0.4996, 0.1031, 0.9584]], "relaxed_in": "r²SCAN+rVV10", "starting_structure": "a calculated one from the Open Quantum Materials Database"}, "ground_state": {"method": "r²SCAN+rVV10", "program": "dft", "energy_above_hull_meV_per_atom": 8, "magnetic_order": "none"}, "notes_on_the_results": {"notes": ["The undoped crystal's own electrons and holes change the coefficient by 10 μV/K or more up to 10¹⁹ per cm³ at 900 K, and the second set's often at heavier doping and lower temperature too. Those values hang on the gap, and on giving electrons and holes the same relaxation time. r²SCAN usually makes a gap too narrow.", "The bands have a gap of 0.85 eV, against a gap of 0.96 eV without spin–orbit coupling.", "The sums count the calculated bands' states within 1.2 eV of the band edges, with BoltzTraP2's limit on the Fermi function's argument (fd._FD_XMAX) set to 60. For the second set, our script finds the mean squared velocity at each energy in bins of 0.005 meV, on up to eight randomly shifted k-meshes.", "BoltzTraP2 interpolated the bands from 2,811 k-points that symmetry leaves distinct, and misses further points near the edges by about 2 meV. The crystal's lattice planes lie up to 13.5 Å apart, so each k-point near a band edge was put on a line of 16 across the zone, at right angles to those planes. As a check, the sums were repeated with lines of half as many, and with a Fourier series that is smoother from one line to the next, each time with other random shifts. That changes the given tables of Seebeck coefficients and conductivities by 5% or less, with a coefficient's size taken as at least 86 μV/K and at most 500. Any that it changes by over 5%, or doesn't give, is null, as is an axis's coefficient wherever its conductivity is. So is any mass or power factor that rests on one, or itself changes by over 10%, or whose best doping isn't settled.", "The undoped values hang on the gap, and the coefficient above all on the assumption that electrons and holes have the same relaxation time. At 600 K they hold only for a perfect crystal, since a real one's defects can outnumber so few carriers. At 300 K so few carriers cross the gap that they aren't given.", "The remaining notes are on the crystal's structure and ground state.", "The crystal's structure is within 0.1 Å of space group Cmc2_1.", "The crystal lies 8 meV per atom above another structure of this formula, one from the Materials Project in space group I4/m."]}, "run_times": {"this_property": ["r²SCAN single point (14 atoms, 24 k-points): 18 s on 4 vCPUs (AMD EPYC).", "r²SCAN single point (14 atoms, 96 k-points): 13 s on 16 vCPUs (AMD EPYC).", "r²SCAN single point with band energies, 2 runs (14 atoms, 24 k-points): 16 s (bands at 37 k-points) and 44 s (bands at 66 k-points) on 16 vCPUs.", "r²SCAN single point with band energies (14 atoms, 24 k-points, bands at 17 k-points): 37 s on 4 vCPUs (AMD EPYC).", "r²SCAN+SOC single point with band energies, 5 runs (14 atoms, 24 k-points): from 25 s (bands at 5 k-points) to 2.4 min (bands at 149 k-points) on 16 vCPUs (AMD EPYC), summing to 7.8 min.", "r²SCAN+SOC single point with band energies, 13 runs (14 atoms, 24 k-points): from 3.2 min (bands at 184 k-points) to 23 min (bands at 185 k-points) on 16 vCPUs (Intel Xeon), summing to 86 min.", "BoltzTraP2, band interpolation and Boltzmann transport (14 atoms, 28 bands, 2,811 irreducible k-points): 2.2 min on 16 vCPUs (AMD EPYC).", "BoltzTraP2, band interpolation and Boltzmann transport, 2 runs (14 atoms, 28 bands): 2.1 min (2,811 irreducible k-points) and 2.3 min (1,414 irreducible k-points) on 4 vCPUs (AMD EPYC).", "Together these used 26 vCPU-hours."]}}